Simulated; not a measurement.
{"formula": "AlCrNbO6", "space_group": "P4_2nm", "property": "orbital make-up of the electronic states", "method": {"name": "r²SCAN+U (U = 1 eV on Cr), with Löwdin's projections of the states", "program": "our DFT code", "known_error": "In our tests on eleven compounds of Cr to Ni, VASP's U, which acts on other orbitals than our DFT code's, gave the d states 1 to 9 points more of the valence edge, in one made the lowest empty state another band's, and moved the d states' centre up by up to 0.4 eV and the anion's p down by up to 0.6 in the five where those were compared, while another choice of orbitals often changes a share by 10 to 60% of itself."}, "notes": ["Our DFT code projects the states on free atoms' orbitals, made orthogonal by Löwdin's method, and our own script averages over energy, so counts and shares are approximate.", "A shell's centre is the mean energy of the middle 80% of its filled states, over all its element's atoms, and its marks are the means around their 10% and 90% points. Its count includes its share of the bonds, so a formally empty shell has one too.", "What a shell has below the lowest energy that is counted, as in the 2s bands of N, O and F, is left out, so its count can be short.", "Energies are from the valence-band top, and states are counted down to −12 eV. A shell may have gaps between its marks, so its centre is a mean and needn't be a level. Weight in a distant band can pull a mark far out, and the centre too.", "The U lowers the filled states of the shell that it acts on and raises the empty ones, so these figures depend on its size.", "The shares of the highest filled and the lowest empty state are means over any states that are degenerate with them. Those within 0.3 eV can differ, since a flatter band nearby can outweigh that state.", "The rest of the states lies in shells that aren't named, such as most elements' outer s, or in no orbital, as between the atoms. Most metals' empty p shells aren't projected on, so their neighbours' counts and shares take in part of that weight.", "The remaining notes are on the crystal's structure and ground state.", "r²SCAN+U can choose the wrong magnetic order, or give one to a crystal that really has none."], "caution": "The crystal's structure or ground state is in some doubt; see the notes after the results.", "structure": {"cell": {"a": 4.517, "c": 8.835}, "sites": [["Al", "2a", 0, 0, 0], ["Cr", "2a", 0, 0, 0.3311], ["Nb", "2a", 0, 0, 0.6613], ["O", "4c", 0.1901, 0.1901, 0.1656], ["O", "4c", 0.2021, 0.2021, 0.8377], ["O", "4c", 0.2031, 0.2031, 0.4977]], "relaxed_in": "r²SCAN+U (U = 1 eV on Cr)", "starting_structure": "a calculated one from the Alexandria database"}, "values": {"filled_shells": {"Al 3p": {"electrons_per_atom": 0.6, "centre_eV": -4.65, "lower_mark_eV": -6.1, "upper_mark_eV": -2.1}, "Cr 3d": {"electrons_per_atom": 3.9, "centre_eV": -3.18, "lower_mark_eV": -5.7, "upper_mark_eV": -0.6}, "Nb 4d": {"electrons_per_atom": 2.4, "centre_eV": -4.47, "lower_mark_eV": -6.3, "upper_mark_eV": -2.0}, "O 2p": {"electrons_per_atom": 4.9, "centre_eV": -3.18, "lower_mark_eV": -5.7, "upper_mark_eV": -1.1}}, "shares_within_0.3_eV_of_the_valence_band_top_percent": {"O 2p": 63, "Cr 3d": 33, "Nb 4d": 2, "the rest": 3}, "shares_within_0.3_eV_of_the_conduction_band_bottom_percent": {"Cr 3d": 59, "O 2p": 33, "Nb 4d": 5, "the rest": 3}, "shares_of_the_highest_filled_state_percent": {"O 2p": 61, "Cr 3d": 36, "Nb 4d": 1, "the rest": 2}, "shares_of_the_lowest_empty_state_percent": {"Cr 3d": 59, "O 2p": 32, "Nb 4d": 6, "the rest": 3}, "other_spins_edge_below_the_valence_band_top_eV": 0.18, "other_spins_edge_above_the_conduction_band_bottom_eV": 1.68, "top_and_bottom_have_opposite_spins": false}, "ground_state": {"method": "r²SCAN+U", "program": "our DFT code", "energy_above_hull_meV_per_atom": 71, "magnetic_order": "ferromagnetic"}, "notes_on_the_results": {"notes": ["The remaining notes are on the crystal's structure and ground state.", "The electrons with a U may settle in several states, and this is the lowest that a search found in this cell.", "In our tests on oxides of tetravalent or pentavalent Cr, so narrow a gap in r²SCAN with a U was typically a quarter of HSE06's. So it may be several times too narrow, though the only one that we could set against measurement was too wide."]}, "run_times": {"this_property": ["Our DFT code, r²SCAN+U single point with density of states (18 atoms, 196 k-points, 1,008-point k-mesh for the density of states, spin-polarised): 67 s on 16 vCPUs (AMD EPYC)."]}}